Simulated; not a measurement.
{"material": "amorphous SiO₂/largely crystalline HfO₂ with an oxide layer of 75% Ti and 25% Hg", "family": "dipole layers between amorphous silica and largely crystalline hafnia", "design": {"dopant": "Ti", "codopant": "Hg", "share": 25}, "added_cations_1e14_per_cm2": {"Hg": 1.81, "Ti": 5.44}, "method": "Learned potentials made this structure. NEP89 quenched the two films, and PET-MAD relaxed them, and then, with every mass set to 25 u, melted the middle of the stack at 5000 K, held it at 3200 K for 4.5 ps, cooled it to 1400 K in 9 ps and then to 100 K, and relaxed it. r²SCAN at 500 eV (PAW, Γ point, dipole correction) then relaxed it for up to 12 steps, towards 0.12 eV/Å. Atoms tagged 0 stayed where the potentials put them, and those tagged 2 moved as one body. The undoped stacks' and crystalline oxides' values were calculated beforehand in the DFT code, with the same PAW files. A threshold shift is the vacuum step of a blank, which is the same stack with a layer of HfO₂, less this stack's.", "check_against_measurements": "This method missed its check: for six elements, differences between mean shifts were 0.32 V off, where 0.25 was allowed and predicting no change gives 0.44. That supports a large change's direction, and not its size. The other quantities are unchecked. No measured shift was compared for Hg. Measured with Ti alone, in other stacks: about +0.25 V for 1 nm of its oxide (Maeng et al., Applied Physics Letters 96, 082905, 2010).", "limits": "There is no silicon channel, gate metal or fixed charge, and the layer was put at the interface by hand. The potentials have no explicit long-range electrostatics. PET-MAD's energies favour large dipoles more than r²SCAN's do, so it probably exaggerates differences between layers. The slab's free faces can set its gap. The melt's height is fixed by an assumed volume for each oxide, which the added thickness mostly repeats.", "note": "This is one small glass. Its step scatters from glass to glass by 0.6 to 1.2 V, depending on the layer, so only the mean of many is a prediction. A state's shares are as the DFT code divides it among the atoms, and another division would give other shares.", "zero_of_the_shifts": "The blank only adds HfO₂ to HfO₂, which should shift nothing, yet its vacuum step lies 0.26 ± 0.05 V from that of the stack with no layer, for an unknown cause. So the zero of these shifts is unsure by about that much, and those from the blank were mostly more negative than the measured ones.", "threshold_shift_of_all_cells_V": {"mean": -0.39, "standard_error": 0.068, "cells": 112, "mean_from_the_stack_with_no_layer": -0.12}, "r2SCAN": {"vacuum_step_hafnia_less_silica_eV": -0.747, "slab_gap_eV": 3.158, "highest_filled_state_shares": {"O": 0.95, "Si": 0.0, "Hf": 0.05, "Ti": 0.0, "Hg": 0.0}, "lowest_empty_state_shares": {"O": 0.37, "Si": 0.01, "Hf": 0.04, "Ti": 0.28, "Hg": 0.3}, "threshold_shift_V": -0.861, "largest_force_left_eV_per_angstrom": 0.119, "dopants": {"Hg": {"effective_coordination_number": 2.15, "oxygen_bond_angstrom": 2.036, "share_of_its_oxygens_on_Si": 0.25, "share_of_its_oxygens_on_Hf": 0.5}, "Ti": {"effective_coordination_number": 4.34, "oxygen_bond_angstrom": 1.869, "share_of_its_oxygens_on_Si": 0.33, "share_of_its_oxygens_on_Hf": 0.62}}, "Si_O_Si_bridges": 42, "oxygens_on_one_Si": 11, "O_O_bonds": 0}, "structure_from_the_learned_potentials": {"cell_angstrom": [10.5, 10.5, 29.0], "elements": "O O O Si O Si O Si O O O Si Si O Si O Si O O Si O O O Si Si O O O Si Si O Si O Si O Si O Si O Si O O Si O Si O O O O Si O O O O O O O O O O Si O Si O Si O O O O O Si O Hf Hf O Hf O O O O O O Hf O Hf Hf O Hf O Hf O O O O O Hf Hf Hf O O Hf O Hf O O O O Hf Hf O O O Hf O O O Hf O O Hf O O O Hf O O O O O O Hf O Hf O O O Hf O O Hf O O Hf O Ti O Ti O O O Hg O O O O O Ti Ti Hg O O O O Ti O Ti", "tags": "1110100110100011111010010000001110010101011001001011010100111100100011102221121221221211112211121112121211212121221211222122212121112122121212211111111111111111111111", "positions_angstrom": [[2.577, 5.64, 9.941], [4.544, 0.553, 9.949], [5.62, 10.279, 12.553], [3.048, 6.274, 8.548], [6.012, 5.881, 9.97], [3.704, 4.766, 6.083], [3.866, 1.414, 7.594], [2.601, 9.324, 12.772], [7.012, 5.533, 17.955], [5.513, 8.206, 5.469], [3.887, 8.148, 12.303], [8.765, 9.824, 6.401], [5.03, 0.634, 8.41], [2.208, 0.648, 5.645], [6.441, 5.993, 16.454], [9.106, 8.172, 12.101], [5.65, 7.25, 9.177], [6.882, 2.173, 14.241], [8.209, 1.754, 10.02], [8.962, 6.721, 6.592], [2.226, 5.992, 12.453], [8.94, 5.704, 7.872], [10.147, 10.12, 5.557], [1.46, 5.532, 11.1], [7.987, 1.631, 8.388], [7.657, 6.452, 5.622], [0.04, 3.918, 9.029], [5.44, 9.821, 7.519], [5.764, 9.775, 5.912], [8.961, 4.293, 8.669], [5.963, 7.538, 16.646], [5.562, 8.786, 11.963], [0.286, 1.357, 9.46], [3.611, 1.467, 5.993], [2.461, 5.691, 5.48], [3.705, 6.445, 12.896], [8.666, 0.412, 7.591], [7.921, 3.022, 11.007], [1.766, 6.825, 7.727], [0.751, 10.276, 9.189], [6.324, 6.992, 7.666], [8.291, 4.364, 10.106], [3.058, 0.768, 10.561], [6.371, 1.542, 8.461], [6.106, 6.777, 6.06], [2.523, 4.061, 15.563], [8.414, 3.063, 7.739], [5.112, 5.533, 5.657], [2.209, 10.119, 9.833], [1.471, 6.856, 6.118], [5.869, 8.432, 10.367], [10.309, 9.194, 9.964], [4.819, 0.511, 5.317], [2.988, 0.266, 12.114], [8.879, 8.308, 6.997], [4.822, 5.559, 12.187], [3.632, 4.993, 7.704], [3.628, 3.132, 5.671], [4.263, 8.985, 18.633], [8.936, 2.78, 12.232], [10.484, 8.195, 11.258], [8.222, 8.327, 14.899], [1.202, 9.896, 6.063], [1.726, 8.403, 5.584], [6.218, 5.175, 11.442], [1.096, 9.805, 7.668], [4.09, 7.516, 8.747], [7.354, 10.024, 5.584], [6.391, 3.534, 11.378], [2.447, 2.257, 10.243], [0.896, 2.85, 9.981], [10.402, 6.494, 5.851], [4.019, 9.368, 23.249], [9.275, 9.364, 23.261], [5.165, 0.616, 23.683], [2.509, 9.541, 19.508], [3.474, 0.164, 16.74], [0.239, 2.364, 21.865], [6.664, 9.624, 18.089], [5.491, 5.867, 21.864], [5.161, 4.118, 23.678], [8.589, 8.279, 17.476], [4.014, 5.865, 23.249], [8.021, 2.364, 21.678], [2.806, 2.029, 15.983], [1.356, 0.616, 22.147], [6.568, 2.26, 18.076], [2.815, 5.8, 19.556], [1.52, 0.715, 20.085], [8.398, 5.929, 19.516], [0.242, 9.365, 21.866], [8.016, 5.867, 21.678], [4.615, 6.254, 18.826], [1.481, 4.138, 19.987], [4.109, 1.724, 14.515], [1.351, 7.614, 22.143], [5.096, 0.522, 17.855], [2.803, 2.334, 19.512], [1.939, 7.613, 19.963], [2.725, 0.62, 23.622], [9.491, 7.048, 16.05], [10.418, 7.61, 23.676], [5.49, 4.022, 18.457], [5.161, 7.616, 23.68], [4.015, 3.991, 19.786], [0.519, 8.225, 15.778], [7.979, 0.616, 23.64], [0.031, 0.767, 17.336], [4.016, 2.365, 23.251], [3.998, 0.716, 19.549], [2.764, 5.862, 21.66], [7.49, 5.731, 12.288], [1.352, 4.114, 22.144], [2.77, 9.376, 21.662], [6.816, 4.026, 20.017], [5.496, 9.368, 21.87], [8.062, 2.219, 19.509], [9.351, 4.092, 19.656], [2.722, 4.117, 23.618], [9.273, 2.361, 23.261], [0.236, 5.862, 21.861], [9.39, 2.7, 17.426], [7.976, 7.616, 23.635], [6.606, 4.116, 22.16], [10.418, 4.112, 23.679], [7.583, 5.816, 15.384], [2.769, 2.363, 21.66], [6.982, 0.611, 20.125], [2.722, 7.618, 23.612], [9.31, 0.53, 19.092], [8.241, 9.296, 19.503], [4.087, 2.53, 17.659], [9.27, 5.862, 23.26], [8.858, 0.184, 16.321], [7.975, 4.115, 23.634], [8.025, 9.373, 21.679], [0.294, 4.13, 18.236], [10.422, 0.613, 23.682], [6.771, 7.623, 19.914], [6.611, 0.617, 22.164], [2.684, 9.315, 14.344], [5.495, 2.366, 21.871], [6.606, 7.617, 22.161], [6.397, 7.884, 12.973], [2.137, 8.972, 16.136], [6.058, 0.017, 15.763], [5.64, 0.89, 14.158], [9.716, 6.237, 14.108], [0.967, 3.972, 11.256], [0.296, 6.638, 10.832], [9.427, 4.392, 13.319], [2.048, 5.278, 17.767], [1.24, 8.738, 12.147], [9.321, 7.616, 19.886], [1.098, 1.072, 15.684], [1.284, 9.711, 17.868], [8.097, 7.222, 13.288], [7.597, 9.417, 16.286], [8.095, 2.578, 15.785], [2.91, 7.48, 16.626], [1.426, 2.362, 17.933], [9.75, 5.756, 17.644], [3.766, 6.37, 14.474], [3.252, 5.598, 16.084], [5.09, 5.001, 16.498], [5.565, 7.801, 18.469]]}, "structure_after_r2SCAN": {"cell_angstrom": [10.5, 10.5, 29.0], "elements": "O O O Si O Si O Si O O O Si Si O Si O Si O O Si O O O Si Si O O O Si Si O Si O Si O Si O Si O Si O O Si O Si O O O O Si O O O O O O O O O O Si O Si O Si O O O O O Si O Hf Hf O Hf O O O O O O Hf O Hf Hf O Hf O Hf O O O O O Hf Hf Hf O O Hf O Hf O O O O Hf Hf O O O Hf O O O Hf O O Hf O O O Hf O O O O O O Hf O Hf O O O Hf O O Hf O O Hf O Ti O Ti O O O Hg O O O O O Ti Ti Hg O O O O Ti O Ti", "tags": "1110100110100011111010010000001110010101011001001011010100111100100011102221121221221211112211121112121211212121221211222122212121112122121212211111111111111111111111", "positions_angstrom": [[2.58, 5.626, 9.932], [4.541, 0.548, 9.941], [5.624, 10.242, 12.438], [3.048, 6.274, 8.548], [5.958, 5.819, 9.915], [3.704, 4.766, 6.083], [3.866, 1.414, 7.594], [2.59, 9.289, 12.684], [6.98, 5.48, 17.716], [5.513, 8.206, 5.469], [3.868, 8.12, 12.182], [8.765, 9.824, 6.401], [5.03, 0.634, 8.41], [2.208, 0.648, 5.645], [6.417, 5.94, 16.22], [9.053, 8.131, 12.0], [5.648, 7.219, 9.161], [6.837, 2.177, 14.035], [8.208, 1.723, 10.013], [8.962, 6.721, 6.592], [2.202, 5.987, 12.428], [8.94, 5.704, 7.872], [10.147, 10.12, 5.557], [1.448, 5.522, 11.075], [7.987, 1.631, 8.388], [7.657, 6.452, 5.622], [0.04, 3.918, 9.029], [5.44, 9.821, 7.519], [5.764, 9.775, 5.912], [8.961, 4.293, 8.669], [5.95, 7.486, 16.428], [5.56, 8.742, 11.896], [0.28, 1.356, 9.464], [3.611, 1.467, 5.993], [2.461, 5.691, 5.48], [3.697, 6.437, 12.812], [8.666, 0.412, 7.591], [7.91, 2.988, 10.995], [1.766, 6.825, 7.727], [0.746, 10.278, 9.183], [6.324, 6.992, 7.666], [8.277, 4.333, 10.096], [3.052, 0.768, 10.537], [6.371, 1.542, 8.461], [6.106, 6.777, 6.06], [2.545, 4.02, 15.363], [8.414, 3.063, 7.739], [5.112, 5.533, 5.657], [2.211, 10.118, 9.805], [1.471, 6.856, 6.118], [5.912, 8.396, 10.315], [10.3, 9.182, 9.922], [4.819, 0.511, 5.317], [2.967, 0.251, 12.078], [8.879, 8.308, 6.997], [4.788, 5.498, 12.131], [3.632, 4.993, 7.704], [3.628, 3.132, 5.671], [4.253, 8.971, 18.52], [8.954, 2.75, 12.197], [10.456, 8.171, 11.206], [8.238, 8.319, 14.74], [1.202, 9.896, 6.063], [1.726, 8.403, 5.584], [6.179, 5.114, 11.382], [1.096, 9.805, 7.668], [4.09, 7.516, 8.747], [7.354, 10.024, 5.584], [6.369, 3.476, 11.336], [2.444, 2.257, 10.222], [0.895, 2.845, 9.974], [10.402, 6.494, 5.851], [3.899, 9.331, 23.011], [9.156, 9.326, 23.023], [5.046, 0.578, 23.445], [2.453, 9.513, 19.3], [3.471, 0.137, 16.612], [0.119, 2.326, 21.626], [6.629, 9.562, 17.855], [5.371, 5.83, 21.626], [5.042, 4.081, 23.44], [8.624, 8.325, 17.29], [3.895, 5.828, 23.01], [7.902, 2.327, 21.44], [2.783, 1.971, 15.816], [1.237, 0.578, 21.908], [6.524, 2.245, 17.838], [2.731, 5.778, 19.322], [1.429, 0.68, 19.839], [8.32, 5.876, 19.315], [0.122, 9.328, 21.628], [7.897, 5.83, 21.439], [4.54, 6.192, 18.565], [1.395, 4.116, 19.75], [4.077, 1.696, 14.346], [1.232, 7.577, 21.904], [5.097, 0.507, 17.749], [2.732, 2.314, 19.305], [1.865, 7.584, 19.731], [2.606, 0.583, 23.383], [9.495, 7.052, 15.91], [10.299, 7.573, 23.438], [5.406, 4.008, 18.246], [5.041, 7.579, 23.441], [3.932, 3.984, 19.583], [0.574, 8.121, 15.612], [7.86, 0.579, 23.401], [0.007, 0.739, 17.131], [3.896, 2.328, 23.013], [3.924, 0.702, 19.387], [2.644, 5.825, 21.421], [7.459, 5.686, 12.193], [1.233, 4.076, 21.906], [2.65, 9.339, 21.423], [6.729, 4.004, 19.787], [5.377, 9.331, 21.631], [7.985, 2.181, 19.289], [9.271, 4.03, 19.44], [2.602, 4.08, 23.379], [9.154, 2.324, 23.022], [0.117, 5.825, 21.622], [9.363, 2.674, 17.183], [7.856, 7.579, 23.396], [6.487, 4.079, 21.922], [10.298, 4.075, 23.44], [7.56, 5.811, 15.138], [2.649, 2.326, 21.422], [6.843, 0.585, 19.858], [2.602, 7.58, 23.373], [9.22, 0.505, 18.873], [8.188, 9.249, 19.281], [4.033, 2.506, 17.492], [9.151, 5.824, 23.022], [8.831, 0.206, 16.081], [7.856, 4.078, 23.396], [7.906, 9.336, 21.44], [0.211, 4.089, 18.017], [10.303, 0.576, 23.443], [6.691, 7.567, 19.67], [6.491, 0.58, 21.925], [2.733, 9.26, 14.247], [5.376, 2.329, 21.632], [6.486, 7.58, 21.923], [6.331, 7.814, 12.924], [2.163, 8.913, 16.014], [6.05, 0.019, 15.584], [5.616, 0.884, 14.004], [9.737, 6.24, 13.966], [0.96, 3.963, 11.244], [0.289, 6.622, 10.777], [9.425, 4.385, 13.246], [1.967, 5.242, 17.533], [1.206, 8.72, 12.103], [9.236, 7.562, 19.691], [1.079, 1.017, 15.484], [1.241, 9.673, 17.653], [8.06, 7.163, 13.196], [7.586, 9.431, 16.088], [8.067, 2.553, 15.565], [2.961, 7.458, 16.564], [1.374, 2.33, 17.71], [9.687, 5.737, 17.467], [3.779, 6.418, 14.387], [3.229, 5.549, 15.931], [5.08, 4.933, 16.262], [5.498, 7.754, 18.232]]}, "run_times": ["melt and quench of 2 cells with the learned potential PET-MAD, 64 runs (166 atoms): 3,304 to 5,383 s each on 4 vCPUs (AMD EPYC, Intel Xeon).", "r²SCAN relaxation, 123 runs (166 atoms): 114 to 1,283 s each on 16 vCPUs (AMD EPYC, Intel Xeon).", "HSE06 single point, 4 runs (166 atoms): 434 to 530 s each on 16 vCPUs (AMD EPYC)."]}